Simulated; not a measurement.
{"formula": "TaPd3", "space_group": "I4/mmm", "property": "optical response and colour of a metal", "method": {"name": "r²SCAN", "program": "dft", "known_error": "In our tests on 21 metals, its reflectance near 633 nm missed the measured one by 4 percentage points in the median, but by 19 to 28 in copper, TiN and AuAl₂, and in an earlier test by 38 in VN."}, "notes": ["The spectrum is that of independent particles, without local fields or spin–orbit coupling. The free electrons' damping isn't calculated, but taken as 0.1 eV. The transitions between bands are smeared by 0.1 eV, and their lifetimes, which would smooth peaks and dips, are left out.", "A reflectance is a flat surface's at normal incidence, and the colour is that of its mirror reflection in daylight. They and ε are means over polarisations. The film is free-standing and has that mean ε, and the sunlight is AM1.5G. The sphere is far smaller than the wavelength, and a value for a range is a mean over photon energy.", "The lowest plasmon is taken as the first energy at which ε₁ rises through zero with an ε₂ under 2, or under 5 if that zero is sharp. The strongest peak of energy loss can lie far higher. Over 8 eV ε₁ often grazes zero, so the plasmon can be many eV wide, and another zero could have counted. Its energy hasn't been tested against measurement."], "structure": {"cell": {"a": 3.894, "c": 8.007}, "sites": [["Ta", "2a", 0, 0, 0], ["Pd", "2b", 0, 0, 0.5], ["Pd", "4d", 0, 0.5, 0.25]], "relaxed_in": "r²SCAN", "starting_structure": "a measured one from the Crystallography Open Database"}, "values": {"unscreened_plasma_energy_of_free_electrons_eV": 4.55, "least_unscreened_plasma_energy_over_polarisations_eV": 4.05, "polarisation_of_plasmon_and_onset": "across c", "lowest_plasmon_eV": 9.96, "interband_onset_eV": 0.49, "reflectance_percent": {"450 nm": 56, "550 nm": 53, "633 nm": 53, "650 nm": 53}, "permittivity_at_633_nm": {"ε1": 17, "ε2": 25}, "interband_ε2": {"0.5 eV": 1.2, "0.75 eV": 7.9, "1 eV": 11, "1.25 eV": 16, "1.5 eV": 21, "2 eV": 25, "3 eV": 37, "5 eV": 9.7}, "colour_CIELAB": {"L*": 78, "a*": 2, "b*": -2, "C*": 3}, "sunlight_absorbed_by_an_opaque_piece_percent": 47, "daylight_through_a_10_nm_film_percent": 16, "width_of_hyperbolic_range_eV": 0.0, "absorption_of_a_small_sphere_in_water_um2_per_um3": {"400 to 700 nm": 6.4, "700 to 1350 nm": 3.1}, "mean_interband_ε2_from_800_to_2500_nm": 12}, "ground_state": {"method": "r²SCAN", "program": "dft", "energy_above_hull_meV_per_atom": 0, "magnetic_order": "none"}, "notes_on_the_results": {"notes": ["The free electrons' plasma energy is 4.55 eV (4.8 across c and 4.0 along c). The plasmon is given for light polarised across c, where the crystal conducts best. That polarisation's ε₁ first rises through zero at 0.79 eV, but with an ε₂ of 13 that is too damped to count as a plasmon. The lowest zero that is sharp, or has little loss, is the plasmon at 9.96 eV.", "Up to 8 eV, the mean ε₂ of the transitions between bands has a local peak of 38 at 3.1 eV. For light polarised across c, the ε₂ of the transitions between bands first reaches 1 at 0.49 eV. A clear window, in which it stays under 1 just above the plasmon, is looked for only where the plasmon lies under 5 eV.", "At 633 nm, depending on the polarisation, it reflects 54% across c and 51% along c, a contrast of 3 points.", "Between 0.5 and 5 eV, a small sphere of it in water absorbs with its most prominent peak at 0.74 eV, where its cross-section for each volume is 5.7 μm² per μm³ and ε is −4.4 + 13i for the polarisation that absorbs most. By 5 eV that cross-section has risen further, to 50. The sphere's plasmon needs ε₁ near −3.5 and a small ε₂.", "From 3.39 eV to 3.56 eV, ε₁ is negative for one polarisation and positive for another, and that is the widest of several such stretches. But to count as hyperbolic it has to be larger in size than ε₂ in both, and no such range is 0.05 eV wide. Within that stretch it comes nearest at 3.48 eV, where ε is −11 + 26i across c and 2.4 + 31i along c."]}, "run_times": {"this_property": ["r²SCAN single point with independent-particle optics (4 atoms, 972 k-points, 40 empty bands): 7.5 min on 4 vCPUs (Intel Xeon)."]}}